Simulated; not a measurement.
{"formula": "Sc2Ir6C", "space_group": "Fm-3m", "property": "electric field gradients and quadrupole couplings", "method": {"name": "r²SCAN", "program": "dft", "known_error": "These runs use's own PAW data, which differ from the ground state's."}, "notes": ["The gradients are for atoms at rest. Vzz is the tensor's principal value of largest size. A coupling is the size of eQVzz/h, for the isotope's tabulated quadrupole moment Q (Stone, IAEA, INDC(NDS)-0833, 2021).", "Spin–orbit coupling is left out, which can move the gradients at and beside Ir. In our tests it moved some heavy elements' by next to nothing, and Bi's in Bi₂Se₃ by over half."], "values": {"sites": {"Sc": {"Vzz_1e21_V_per_m2": 0.0}, "Ir": {"Vzz_1e21_V_per_m2": -3.57, "asymmetry": 0.0, "Vzz_axis": "along ⟨100⟩ (towards a neighbouring C)", "isotope": "191Ir", "quadrupole_coupling_size_MHz": 70.4, "highest_NQR_line_MHz": 35.2}, "C": {"Vzz_1e21_V_per_m2": 0.0}}}, "structure": {"cell": {"a": 7.982}, "sites": [["Sc", "8c", 0.25, 0.25, 0.25], ["Ir", "24e", 0.2566, 0, 0], ["C", "4a", 0, 0, 0]], "relaxed_in": "r²SCAN", "starting_structure": "a calculated one, made by putting other elements into a structure from the Materials Project or the Crystallography Open Database and relaxing it with the learned potential PET-OMat"}, "ground_state": {"method": "r²SCAN", "program": "dft", "energy_above_hull_meV_per_atom": 0, "magnetic_order": "none"}, "notes_on_the_results": {"notes": ["Among the atoms of Ir, Vzz lies along 3 different directions.", "By Löwdin's projections in the DFT code, Ir's d orbitals hold 7.93 electrons, and dxy + dx²−y² − (dxz + dyz)/2 − dz² is +0.35, with z along the axis of Vzz. These counts move charge from anions to cations, so they compare only between sites with like neighbours, and to about 0.03 electron. A positive imbalance makes Vzz more positive, but uneven p orbitals, which aren't counted, often outweigh it.", "The gradient at Ir is less sure than the known error says."]}, "run_times": {"this_property": ["r²SCAN single point with electric field gradients (9 atoms, 15×15×15 k-mesh): 21 s on 4 vCPUs (Intel Xeon).", "r²SCAN single point with electric field gradients on a coarser k-mesh as a check (9 atoms, 11×11×11 k-mesh): 9 s on 4 vCPUs (AMD EPYC).", "r²SCAN single point (9 atoms, 9×9×9 k-mesh): 10 s on 4 vCPUs (AMD EPYC).", "Together these used 2.7 vCPU-minutes."]}}